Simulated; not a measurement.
{"formula": "K4Ce3HfS8", "space_group": "R-3m", "property": "band gap", "method": {"name": "HSE06, without phonons or spin–orbit coupling", "program": "dft", "known_error": "In our tests HSE06 left no gap in two magnets that are measured to have one of about 1 eV or more."}, "notes": ["The calculation keeps the crystal's symmetry, so it could miss a gap that needs orbitals or charges to order, or atoms to pair.", "The remaining notes are on the crystal's structure and ground state.", "r²SCAN leaves the 4f electron of trivalent Ce at the Fermi level, which can make an insulator a metal. A partly filled 4f shell has several states in r²SCAN, and a calculation can end in one that is up to 0.1 eV per atom above the lowest.", "r²SCAN+rVV10 can give a metal moments that are too large, or that the real one lacks, and can choose the wrong order."], "caution": "Some of these results are doubtful; see the notes after them.", "structure": {"cell": {"a": 8.164, "c": 21.871}, "sites": [["K", "3a", 0, 0, 0], ["K", "9e", 0.5, 0, 0], ["Ce", "9d", 0.5, 0, 0.5], ["Hf", "3b", 0, 0, 0.5], ["S", "6c", 0, 0, 0.2396], ["S", "18h", 0.1528, 0.8472, 0.5678]], "relaxed_in": "r²SCAN+rVV10", "starting_structure": "a calculated one from the Alexandria database"}, "values": {"band_gap_eV": 0.0}, "ground_state": {"method": "r²SCAN+rVV10", "program": "dft", "energy_above_hull_meV_per_atom": 43, "band_gap_eV": 0.0, "magnetic_order": "ferrimagnetic", "kind_of_order_is_decided_in_this_method": false}, "notes_on_the_results": {"notes": ["Neither spin has a gap at the Fermi level in HSE06.", "HSE06's state is the lower of two that were found with the d or f orbitals filled differently, by 2 meV per atom.", "The remaining notes are on the crystal's structure and ground state.", "The magnetic order is undecided, since the states that were compared may fill their orbitals differently.", "A further run with spin–orbit coupling ended with markedly other moments than the ground state's, which may or may not be the coupling's doing."]}, "run_times": {"this_property": ["HSE06 single point with band energies, 2 runs (16 atoms, 50 k-points, bands at 9 k-points, spin-polarised): 14 to 31 min each on 32 vCPUs (Intel Xeon).", "PBEsol+U single point, 2 runs (16 atoms, 9 k-points, spin-polarised): 20 s to 5.8 min each on 4 vCPUs (Intel Xeon).", "PBEsol+U search for the lowest filling of the orbitals (16 atoms, 9 k-points, spin-polarised, light settings): 46 s on 4 vCPUs (Intel Xeon).", "Together these used 24 vCPU-hours."]}}